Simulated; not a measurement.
{"formula": "MgZn2S3", "space_group": "Imm2", "property": "point defect", "of": {"defect": "F on S's site", "site": ["S", "2b", 0, 0.5, 0.2335]}, "method": {"name": "r²SCAN supercell at one k-point, searched from several starting structures in PBEsol, corrected for its size, and set against HSE06's band edges", "program": "VASP 6.6.1, with our DFT code for the band edges and the permittivity, and pydefect 0.10.1 for the correction", "known_error": "Twenty donors' levels were 0.15 eV from measured ones on average, but the seven deeper than 0.1 eV were 0.4 off and the worst 1.4; formation energies were 0.5 eV off for Schottky and Frenkel pairs, nearly all in halides, and a like calculation of neutral oxygen vacancies was 0.8 eV off."}, "notes": ["The remaining notes are on the crystal's structure and ground state.", "The gap in r²SCAN is typically 20 to 30% too narrow, by our tests."], "caution": "Some of these results are doubtful; see the notes after them.", "values": {"host_band_gap_eV": 3.69, "stable_charges": [1, -1], "transition_levels": [{"charges": "+1/-1", "above_valence_band_eV": 2.82, "below_conduction_band_eV": 0.87}], "formation_energy_with_fermi_level_at_valence_band_top_eV": {"+1": -0.89, "-1": 4.75}, "formation_energy_with_fermi_level_in_mid_gap_eV": 0.96, "growth_for_these_energies": {"favours_the_defect": "most", "chemical_potentials_from_elements_at_0_K_eV": {"F": -5.06, "S": -1.96}, "in_equilibrium_with": ["the phases into which the crystal would decompose, in its place", "elemental Zn", "solid MgS from the Materials Project", "solid ZnS from the Materials Project", "solid MgF₂ from the Materials Project"]}}, "structure": {"cell": {"a": 3.869, "b": 11.63, "c": 5.489}, "sites": [["Mg", "2a", 0, 0, 0], ["Zn", "4d", 0, 0.3315, 0.001], ["S", "2b", 0, 0.5, 0.2335], ["S", "4d", 0, 0.1716, 0.2585]], "relaxed_in": "r²SCAN", "starting_structure": "a calculated one from the Alexandria database"}, "ground_state": {"method": "r²SCAN", "program": "our DFT code", "energy_above_hull_meV_per_atom": 21, "magnetic_order": "none"}, "notes_on_the_results": {"notes": ["Charges from +1 to −1 were calculated, in a supercell of 48 atoms whose images lie 9.5 Å apart. There, at one mean-value k-point, away from Γ, VASP relaxed 13 defect structures with PBEsol, and then, with r²SCAN, the best at each charge that the defect held. A relaxation stops, often at its first step in the second functional, once it is predicted to gain under 4 meV more in the first or 8 meV in the second, and that gain is counted. One that runs out of steps may have up to 50 meV left. The size correction (after Kumagai and Oba) uses a static permittivity of 7.7 to 7.9 by axis. Of two sites it is on the one that is lowest at a charge of +1, by 0.66 eV in PBEsol. Its other charges were started only there, and on another site its levels may differ.", "Aligned by the mean electrostatic potential, HSE06's valence-band top lies 0.46 eV below r²SCAN's, and its conduction-band bottom 0.13 eV above r²SCAN's, whose gap is 3.10 eV with the supercell's settings. Unless it is said below, a deep level stays put while those edges move, so its depth changes by that edge's shift.", "The level (+1/−1) takes more than one electron at once (negative U), and there the charge 0 lies 0.14 eV higher with its electron self-trapped (and its self-interaction taken out).", "At a charge of +1, it has 2 Mg at 1.91 Å, where S had 2 Zn at 2.34 Å and 2 Mg at 2.43 Å (of which 2 Zn are now 3.29 Å away), and lies 0.7 Å off the site. At a charge of −1, it has 2 Mg at 1.86 Å, where S had 2 Zn at 2.34 Å and 2 Mg at 2.43 Å (of which 2 Zn are now 3.02 to 3.08 Å away), and lies 1.4 Å off the site, and 2 Zn atoms have moved 0.7 Å towards the defect's site.", "These energies put the crystal 21 meV per atom above its competing phases of other formulas, which is within the functional's error, so it is taken as level with them, which narrows the chemical potentials' range or fixes them.", "The following capture's numbers are only for information, and aren't settled, since one of its two states is never stable. At a charge of 0 the defect can capture a hole from the valence-band top, which frees 2.96 eV. The atoms then move, by 6.0 amu^½ Å in mass-weighted distance, and give 1.10 eV to phonons, so the emission peaks at 1.86 eV. Of that relaxation, 0.15 eV is the correction for the cell's size, mostly for the ions' polarisation beyond it. The motion and its forces are only those within the cell. By the forces that set off that motion, the phonons' mean energy is 25 meV, and so the Huang–Rhys factor is 43. That makes the band 0.39 eV wide at half its height in the cold, and 0.58 eV at 300 K. The two states' parabolas cross 0.79 eV up, which is the classical barrier to capture without light. Any error in HSE06's gap passes into these energies. This capture is at the level (+1/0), 2.96 eV above the valence-band top and 0.74 eV below the conduction-band bottom. That isn't among the levels above, since the state at a charge of 0 misses being stable by 0.14 eV where it comes nearest. In that state the electron traps itself. 44% of its orbital is on one Zn, with 26% in all on three S nearby. The Zn's 3 bonds to S, of 2.26 Å, lengthen by between 0.15 and 0.18 Å. The Zn moves 0.69 Å relative to those neighbours.", "With the Fermi level at the valence-band top, the formation energy is 2.06 eV at a charge of 0. By these runs that charge is never stable.", "F₂ is taken as no richer than at 1000 K and 1 bar, and all else is at 0 K. With the Fermi level less than 0.89 eV above the valence-band top its energy is below zero, so it would form until it had pushed the Fermi level back.", "Only the nearest neighbours are listed, so longer bonds may be left out. HSE06 often makes so wide a gap too narrow, by a few tenths of an eV or, in the widest, by over 2 eV, so levels may lie further from one edge or both than is given, and one just inside the true gap may be missed. The edges' error also passes into the formation energies of charged states, and of those with a shallow or localised carrier.", "Another form of this crystal is 4 meV per atom lower, so this one may be unstable to a distortion that this supercell can't hold."]}, "run_times": {"this_property": ["Our DFT code, r²SCAN single point (6 atoms, 72 k-points): 8 s on 4 vCPUs (AMD EPYC).", "Our DFT code, HSE06 single point (6 atoms, 48 k-points): 18 s on 16 vCPUs (AMD EPYC).", "Our DFT code, r²SCAN single point with band energies (6 atoms, 144 k-points, bands at 4 k-points): 8 s on 4 vCPUs (AMD EPYC).", "Our DFT code, r²SCAN DFPT Γ-point phonons, permittivity and Born charges with their ground state (6 atoms, 72 k-points, further k-points of its own for the field's response): 30 s on 4 vCPUs (AMD EPYC).", "pydefect, finite-size charge corrections, 15 runs: 1 to 2 s each on 4 vCPUs, summing to 28 s.", "Its runs, timed or not, include those on the perfect crystal, and any on an element, but not those behind its hull of competing phases."]}}